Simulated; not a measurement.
{"formula": "K3CaPu2O9", "space_group": "Cm", "property": "electric field gradients and quadrupole couplings", "method": {"name": "r²SCAN+U (U = 1 eV on Pu)", "program": "dft", "known_error": "In our tests on 74 crystals, none a known magnet or with a U, 83 quadrupole couplings lay typically 10% from the measured ones, but small ones can be far off, and in four salts with nearly degenerate d orbitals Fe's Mössbauer splittings were mostly 1.6 to 3 times too large."}, "notes": ["The gradients are for atoms at rest. Vzz is the tensor's principal value of largest size. A coupling is the size of eQVzz/h, for the isotope's tabulated quadrupole moment Q (Stone, IAEA, INDC(NDS)-0833, 2021). A site's number counts its element's sites in the structure's order.", "Spin–orbit coupling is left out, which can move the gradients at and beside Pu. In our tests it moved some heavy elements' by next to nothing, and Bi's in Bi₂Se₃ by over half.", "The gradients are those of the magnetic state, whose order, uneven filling of the orbitals or slight distortion can give a site a gradient or an asymmetry that the structure's symmetry forbids. Where it makes a site's atoms differ, the largest is given. An NQR line leaves out the hyperfine field of that order, which would split it.", "The remaining notes are on the crystal's structure and ground state.", "With spin–orbit coupling a gap in r²SCAN+U is usually too narrow, so it needn't be nearer the real one than the gap without.", "r²SCAN+U can choose the wrong magnetic order, or give one to a crystal that really has none.", "With a U, an order of the f orbitals can distort a crystal far more than it really does."], "caution": "Some of these results are doubtful; see the notes after them.", "values": {"sites": {"K1": {"Vzz_1e21_V_per_m2": 0.29, "asymmetry": 0.55, "Vzz_axis": "at 70° to its shortest bond (to O)", "isotope": "39K", "quadrupole_coupling_size_MHz": 0.422, "highest_NQR_line_MHz": 0.222}, "K2": {"Vzz_1e21_V_per_m2": 0.4, "asymmetry": 0.78, "Vzz_axis": "at 75° to its shortest bond (to O)", "isotope": "39K", "quadrupole_coupling_size_MHz": 0.587, "highest_NQR_line_MHz": 0.322}, "K3": {"Vzz_1e21_V_per_m2": -0.25, "asymmetry": 0.03, "Vzz_axis": "at 46° to its shortest bond (to O)", "isotope": "39K", "quadrupole_coupling_size_MHz": 0.36, "highest_NQR_line_MHz": 0.18}, "Ca": {"Vzz_1e21_V_per_m2": -0.37, "asymmetry": 0.38, "isotope": "43Ca", "quadrupole_coupling_size_MHz": 0.361, "highest_NQR_line_MHz": 0.076}, "Pu1": {"Vzz_1e21_V_per_m2": null}, "Pu2": {"Vzz_1e21_V_per_m2": null}, "O1": {"Vzz_1e21_V_per_m2": 7.27, "asymmetry": 0.08, "isotope": "17O", "quadrupole_coupling_size_MHz": 4.5, "highest_NQR_line_MHz": 1.35}, "O2": {"Vzz_1e21_V_per_m2": 2.25, "asymmetry": 0.78, "isotope": "17O", "quadrupole_coupling_size_MHz": 1.39, "highest_NQR_line_MHz": 0.381}, "O3": {"Vzz_1e21_V_per_m2": 5.12, "asymmetry": 0.04, "isotope": "17O", "quadrupole_coupling_size_MHz": 3.17, "highest_NQR_line_MHz": 0.951}, "O4": {"Vzz_1e21_V_per_m2": 4.38, "asymmetry": 0.11, "isotope": "17O", "quadrupole_coupling_size_MHz": 2.71, "highest_NQR_line_MHz": 0.811}, "O5": {"Vzz_1e21_V_per_m2": 3.65, "asymmetry": 0.88, "isotope": "17O", "quadrupole_coupling_size_MHz": 2.26, "highest_NQR_line_MHz": 0.61}, "O6": {"Vzz_1e21_V_per_m2": 7.35, "asymmetry": 0.17, "isotope": "17O", "quadrupole_coupling_size_MHz": 4.55, "highest_NQR_line_MHz": 1.36}}}, "structure": {"cell": {"a": 10.458, "b": 5.997, "c": 7.39, "beta": 90.16}, "sites": [["K", "2a", 0, 0, 0], ["K", "2a", 0.3318, 0, 0.3155], ["K", "2a", 0.6643, 0, 0.6617], ["Ca", "2a", 0.6653, 0, 0.1574], ["Pu", "2a", 0.3329, 0, 0.825], ["Pu", "2a", 0.998, 0, 0.4947], ["O", "2a", 0.1503, 0, 0.6594], ["O", "2a", 0.492, 0, 0.97], ["O", "2a", 0.8499, 0, 0.3387], ["O", "4b", 0.0778, 0.2314, 0.3466], ["O", "4b", 0.2559, 0.2307, 0.9781], ["O", "4b", 0.4113, 0.2518, 0.6514]], "relaxed_in": "r²SCAN+U (U = 1 eV on Pu)", "starting_structure": "a calculated one from the Alexandria database"}, "ground_state": {"method": "r²SCAN+U", "program": "dft", "energy_above_hull_meV_per_atom": 41, "magnetic_order": "ferrimagnetic"}, "notes_on_the_results": {"notes": ["In 10²¹ V/m², Vzz comes out as +11.9 (asymmetry 0.76) at Pu1 and +14.8 (asymmetry 0.78) at Pu2. That isn't given as a value, since the f shell may be partly filled, and this calculation can't be relied on for which of its orbitals are filled.", "Where the asymmetry is near 1, Vzz's sign and axis say little.", "The remaining notes are on the crystal's structure and ground state.", "The crystal's relaxation began in space group P-3m1 with 15 atoms in the primitive cell, and didn't keep that symmetry.", "The ground state's moments on plutonium are the spins alone, without the orbital moments that spin–orbit coupling brings. The real moments on plutonium, and their order, may be quite different, or they may vanish.", "The electrons with a U may settle in several states, and this is the lowest that a search found in this cell."]}, "run_times": {"this_property": ["r²SCAN+U single point with electric field gradients (15 atoms, 160 k-points, spin-polarised): 61 s on 16 vCPUs (Intel Xeon)."]}}